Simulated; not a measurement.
{"formula": "FePt", "space_group": "P4/mmm", "property": "sound speeds, the Debye temperature, and rough estimates of the thermal conductivity", "method": {"name": "Christoffel's equation for sound, starting from the crystal as relaxed in vdW-DF2", "program": "VASP 6.6.1", "run_in": "vdW-DF2", "by_quantity": ["Debye temperature, longitudinal speed of sound, transverse speed of sound: vdW-DF2, from the elastic constants"], "in_general": "The elastic constants, from strained cells in the ground state's own method, give the speeds and the Debye temperature. Cahill's model gives the conductivity of a glass, and Slack's formula a rough one for the crystal, with no scattering calculated and the anharmonicity guessed from Poisson's ratio. In our test on 51 measured crystals, with r²SCAN's elastic constants, Slack's was typically off by a factor of 2.6, either way. The ground state's own program gives the stresses. Our own scripts fit the elastic constants to them, and apply the published formulas."}, "values": {"longitudinal_sound_speed_of_a_polycrystal_in_km/s": 4.21, "shear_sound_speed_of_a_polycrystal_in_km/s": 2.17, "Debye_mean_of_the_sound_speeds_in_km/s": 2.41, "highest_sound_speed_in_any_direction_in_km/s": 4.48, "lowest_sound_speed_in_any_direction_in_km/s": 1.65, "acoustic_impedance_of_a_polycrystal_in_MRayl": 57.3, "Debye_temperature_from_the_elastic_constants_in_K": 289, "least_lattice_thermal_conductivity_at_300_K_by_Cahill's_model_in_W/(m_K)": 0.72, "lattice_thermal_conductivity_at_300_K_by_Slack's_formula_in_W/(m_K)": null}, "structure": {"cell": {"a": 2.816, "c": 3.86}, "sites": [["Fe", "1a", 0, 0, 0], ["Pt", "1d", 0.5, 0.5, 0.5]], "relaxed_in": "vdW-DF2", "starting_structure": "a measured one from the Crystallography Open Database"}, "notes_on_the_results": {"notes": ["Sound, from the elastic constants by VASP's vdW-DF2: in a polycrystal 4.21 km/s lengthwise and 2.17 in shear, from a bulk modulus of 156 GPa, a shear modulus of 64.3 GPa and a density of 13.61 g/cm³. Its acoustic impedance is 57.3 MRayl.", "The three waves' speeds in km/s are 4.48, 2.33 and 1.65 along a; 4.11, 2.33 and 2.33 along c. Over all directions they range from 1.65 to 4.48.", "Debye temperature: 289 K, from a mean speed of 2.41 km/s, which is over the single crystal's directions and weights the slowest waves most.", "Cahill's model gives 0.72 W/(m K) at 300 K for the conductivity that its lattice would have as a glass, which is roughly the least that it could have.", "In vdW-DF2 it is a metal, whose electrons carry and scatter heat, so Slack's estimate is left out."]}, "run_times": {"this_calculation": ["The learned potential PET-OMat, finite-difference Hessian to precondition DFT's relaxation, 5 runs (2 atoms): 1 s each on 4 vCPUs (AMD EPYC), summing to 5 s.", "VASP, vdW-DF2 relaxation in a fixed cell for the elastic constants, 5 runs (2 atoms, 17,661 k-points, spin-polarised, 1 step): 4.5 to 68 min each on 16 vCPUs, summing to 2.5 h.", "Together these used 41 vCPU-hours."]}}